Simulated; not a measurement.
{"material": "amorphous Ta₇₃Ti₁₉Zr₈ oxide", "nominal_atomic_percent": {"O": 70.28, "Ta": 21.69, "Ti": 5.65, "Zr": 2.38}, "how_its_cells_were_made": "The learned potential PET-MAD-S 1.6 cooled 6 melts of about 101 atoms (starting temperature 3900 to 4500 K) at 87 to 99 K/ps, with its pressure corrected to DFT's, to 45% of their starting temperature, and then to 300 K in a few ps. VASP, in r²SCAN+rVV10 without spin, then relaxed each glass's atoms and volume at 0 K. Springs kept the hot anions from pairing. So fast a quench leaves more disorder than a real glass has, and the composition may really crystallise or unmix.", "cell": "Number 5 of 6. One cell's values scatter about the glass's.", "atoms_in_the_cell": {"O": 71, "Ta": 22, "Ti": 5, "Zr": 3}, "structure": {"method": "A learned potential's quench, last relaxed in r²SCAN+rVV10 by our DFT code.", "cubic_cell_side_angstrom": 11.015, "positions_angstrom": {"O": [[8.39, 10.97, 4.39], [9.02, 5.37, 10.11], [2.64, 3.16, 2.74], [2.04, 9.15, 8.62], [2.26, 3.99, 0.06], [6.79, 8.52, 4.12], [3.48, 1.99, 7.56], [1.66, 7.51, 6.1], [4.25, 10.5, 7.36], [0.01, 7.29, 3.99], [8.12, 8.06, 0.56], [3.3, 0.31, 3.86], [4.6, 0.25, 1.24], [1.68, 10.14, 2.32], [2.74, 9.0, 0.19], [5.36, 8.42, 0.76], [9.08, 1.51, 9.15], [8.73, 4.02, 5.52], [4.74, 6.46, 3.85], [7.88, 10.64, 7.27], [10.86, 9.39, 7.12], [1.82, 3.7, 6.64], [8.99, 5.11, 1.71], [5.58, 3.36, 6.67], [10.82, 4.28, 8.65], [1.09, 0.95, 8.36], [4.84, 2.71, 10.98], [1.81, 1.27, 0.98], [8.54, 3.83, 7.83], [5.24, 2.03, 3.14], [6.84, 6.38, 6.03], [3.85, 4.44, 8.79], [1.13, 6.63, 9.52], [6.49, 4.58, 4.48], [6.84, 7.72, 9.14], [10.96, 10.2, 10.24], [0.53, 9.55, 4.45], [1.32, 1.99, 4.84], [6.24, 1.6, 8.61], [2.09, 0.05, 6.0], [10.89, 0.98, 3.06], [4.21, 4.9, 1.73], [3.68, 3.68, 5.03], [0.02, 4.55, 5.06], [2.63, 7.6, 2.71], [4.21, 7.58, 8.72], [8.8, 2.6, 3.16], [8.95, 8.56, 5.62], [7.45, 0.86, 1.57], [2.25, 5.65, 4.25], [9.79, 7.98, 9.53], [10.63, 2.99, 0.14], [3.83, 8.76, 4.98], [3.25, 0.37, 10.0], [0.38, 3.95, 2.73], [4.17, 6.09, 6.57], [6.52, 3.67, 1.8], [7.78, 3.29, 10.73], [6.47, 5.37, 8.12], [10.65, 2.18, 6.7], [5.82, 5.45, 10.72], [6.54, 6.28, 2.1], [3.39, 6.41, 11.01], [5.84, 10.92, 5.18], [8.64, 6.24, 4.0], [10.25, 6.45, 7.1], [8.2, 10.2, 10.29], [9.54, 10.24, 1.76], [6.16, 8.65, 6.72], [5.85, 10.39, 9.6], [0.02, 8.0, 1.14]], "Ta": [[6.88, 6.65, 4.0], [10.34, 6.33, 9.04], [9.72, 9.17, 0.23], [7.05, 4.45, 6.52], [5.76, 7.07, 7.68], [2.67, 7.78, 9.78], [7.39, 9.71, 5.61], [10.75, 8.0, 5.84], [1.36, 0.2, 4.0], [1.76, 3.82, 4.34], [3.22, 6.93, 5.19], [7.45, 4.96, 0.7], [5.81, 1.76, 1.44], [4.15, 4.48, 10.65], [6.71, 8.85, 10.57], [8.97, 0.76, 2.86], [9.37, 3.27, 9.74], [0.95, 8.36, 2.73], [1.26, 3.01, 1.22], [10.28, 3.94, 6.76], [4.05, 10.52, 5.42], [4.57, 0.66, 8.73]], "Ti": [[7.62, 0.39, 8.86], [2.93, 10.82, 0.73], [3.77, 3.77, 7.04], [1.58, 1.73, 6.83], [0.62, 10.22, 8.54]], "Zr": [[4.9, 4.0, 3.41], [9.51, 4.43, 3.53], [4.42, 6.92, 1.75]]}}, "density": {"method": "The volume that VASP's r²SCAN+rVV10 gave after the learned potential's quench.", "known_error": "It was 4% from the measured density (root mean square) in 45 oxide glasses and dense films.", "g_per_cm3": 7.0}, "thermal_conductivity": {"method": "Calculated by the harmonic theory of Allen and Feldman, in r²SCAN+rVV10 without spin, by our plane-wave PAW DFT code. That relaxed the cell's atoms again at its volume, to 0.003 eV/Å, and found its force constants by perturbation theory, at 500 eV and Γ. They were interpolated to 4×4×4 wavevectors, with the long-ranged forces of the Born charges. A mode's diffusivity sums its couplings to the others by the heat flux, and we gave that sum's delta function a Gaussian's standard deviation of 1.1 meV, which is four spacings of the lower half of the modes. The modes have Bose–Einstein statistics, and the structure is frozen at every temperature. Anharmonicity, the long free paths of sound waves, any electrons' heat and a film's interfaces are left out.", "known_error": "It usually reads low, and it failed its check on films. For about 55 bulk oxide glasses at room temperature, it gave a median 0.8 of the measured value, and 0.65 to 1.1 for eight in ten. About a quarter of those were measured as diffusivities, which we multiplied by our own heat capacities. For 19 oxide and nitride films the median was 0.8 too, but that range was 0.5 to 1.6, and it predicted the changes between one laboratory's films no better than assuming none. In–Zn and In–Ga–Zn oxides read 0.45 to 0.75, and no oxide of Hf or Zr could be checked. Other temperatures are nearly unchecked, and the cold values can be much lower still, as Si₃N₄'s was at 100 K.", "at_300_k_w_per_m_k": 0.731, "along_x_y_and_z_at_300_k_w_per_m_k": [0.791, 0.634, 0.766], "by_temperature_w_per_m_k": {"100 K": 0.371, "150 K": 0.506, "200 K": 0.604, "250 K": 0.676, "300 K": 0.731, "400 K": 0.802, "500 K": 0.844, "600 K": 0.87}}, "dielectric_response": {"method": "Perturbation theory in r²SCAN+rVV10 by our DFT code, on a shifted 2×2×2 mesh, with the ions' part from the harmonic modes at Γ. One soft mode can dominate that part in a cell.", "known_error": "These weren't themselves checked against measurements. In 356 oxide cells both constants were a median 2% above those of a method in VASP, whose static constant erred by about 25% against measured oxides. That one was 1.6 to 1.8 times too high for five of nine films with much La or Zr, and only 0.4 to 0.6 of the four highest measured constants, those of Nb₂O₅, SrTa₂O₆, LaLuO₃ and a bismuth borate.", "electronic_dielectric_constant": 4.56, "static_dielectric_constant": 21.1, "mean_born_charges_e": {"O": -2.54, "Ta": 6.26, "Ti": 5.17, "Zr": 5.53}}, "run_times": ["r²SCAN+rVV10 relaxation, perturbation theory with a field and Allen–Feldman sums in our DFT code (101 atoms): 600 s on 16 vCPUs (AMD EPYC)."]}